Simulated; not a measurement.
{"formula": "Pt3Ge", "space_group": "I4/mcm", "property": "pair of antisites", "of": {"defect": "Ge and Pt on each other's sites", "charge": 0}, "method": {"name": "r²SCAN supercell, relaxed in a fixed cell", "program": "dft", "known_error": "It wasn't checked against measurement; in seven tests a larger cell changed it by up to 0.34 eV, and may change it by more where the two atoms aren't neighbours or leave their sites."}, "notes": ["An element's sites are numbered in the order in which the structure lists them.", "The values leave out spin–orbit coupling.", "The remaining notes are on the crystal's structure and ground state.", "A real form can lie above another if it is made at high pressure or temperature. DFT can also misrank two forms, as r²SCAN puts rutile above anatase, and hcp Co above bcc."], "caution": "The crystal's structure or ground state is in some doubt; see the notes after the results.", "structure": {"cell": {"a": 5.531, "c": 7.988}, "sites": [["Pt", "4a", 0, 0, 0.25], ["Pt", "8h", 0.1914, 0.6914, 0], ["Ge", "4b", 0, 0.5, 0.25]], "relaxed_in": "r²SCAN", "starting_structure": "a calculated one from the Materials Project"}, "values": {"energy_to_exchange_two_nearby_atoms_eV": null}, "ground_state": {"method": "r²SCAN", "program": "dft", "energy_above_hull_meV_per_atom": 13, "magnetic_order": "none"}, "notes_on_the_results": {"notes": ["Its energy isn't settled. The crystal itself has a lower form, into which the defect lets it relax. With both atoms back on their own sites, the supercell of 48 atoms relaxes to 4 meV per atom under the crystal, or 0.21 eV in all. There Pt has moved furthest, by 0.18 Å, and to within 0.1 Å the space group is C2/m. In a metal, so small a gain may come from the sampling of k-points. In a supercell of 48 atoms that repeats every 9.6 Å, the calculation gave 1.67 eV for the exchange of Ge–Pt2 (2.50 Å). The swap is set against the supercell relaxed without it, which lies 0.21 eV under the undistorted crystal. A lone swap's energy in this crystal may be very different, so nothing here counts as a value. A learned potential (PET-OMat) gave DFT its first guess.", "The remaining notes are on the crystal's structure and ground state.", "Another structure of this formula, one built by analogy with a form of Pt₃Si, in space group C2/m, lies 11 meV per atom below the crystal.", "Spin–orbit coupling takes the ground state's density of states at the Fermi level from 0.17 to 0.20 per eV per atom."]}, "run_times": {"this_property": ["The learned potential PET-OMat, relaxations of a supercell with an antisite pair (48 atoms, 2 defect positions): 27 s on 16 vCPUs (AMD EPYC).", "r²SCAN relaxation in a fixed cell, 3 runs (48 atoms, 3×3×3 k-mesh): from 78 s (5 steps) to 2.0 min (6 steps) on 16 vCPUs, summing to 5.2 min.", "r²SCAN single point, 6 runs (48 atoms): from 78 s (3×3×3 k-mesh, spin-polarised) to 5.7 min (216 k-points) on 16 vCPUs (AMD EPYC), summing to 18 min.", "r²SCAN single point, 2 runs (8 atoms): 11 s (162 k-points) and 36 s (1,296 k-points) on 4 vCPUs (AMD EPYC).", "Together these used 6.3 vCPU-hours.", "Its runs, timed or not, include those on the perfect crystal."]}}